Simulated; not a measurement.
{"formula": "YInBr4", "space_group": "C2/m", "property": "effective masses", "method": {"name": "r²SCAN+rVV10 without spin–orbit coupling or phonons, as the bare bands' conductivity masses, averaged over each edge's carriers at 300 K", "program": "The DFT code and BoltzTraP2 26.3.1", "known_error": "In our tests against HSE06 with spin–orbit coupling, r²SCAN's mean masses were 8% off for the electrons of 12 semiconductors and 13% off for the holes of nine, which were mostly too light."}, "notes": ["The layers lie in the bc plane.", "A carrier's mass is the harmonic mean over directions.", "The distance to the next band is the least at one k-point, among the states within 0.1 eV of the edge.", "Spin–orbit coupling on its heavy atoms can change the masses markedly.", "Values are capped at 50 mₑ. A heavier mass is only rough, and the interpolation's noise can make it far too light.", "Coordinates of k are in the reciprocal axes of the conventional cell.", "The remaining notes are on the crystal's structure and ground state.", "The gap of a halide in r²SCAN+rVV10 is typically 25 to 35% too narrow, by our tests."], "values": {"electron_mass_mₑ": 0.96, "electron_masses_by_direction_mₑ": {"along b": 0.43, "along a": 1.2, "normal to the ab plane": "over 50"}, "electron_mass_within_layers_mₑ": 0.85, "electron_density_of_states_mass_mₑ": 2.3, "effective_density_of_conduction_states_at_300_K_per_cm3": 8.6e+19, "conduction_bottom_at": "zone-boundary point k = (1, 0, −0.5)", "distance_to_the_next_conduction_band_eV": 1.02, "hole_mass_mₑ": 1.1, "hole_masses_by_direction_mₑ": {"at 2° from c": 0.42, "along b": 2.3, "at 2° from the normal to the bc plane": 26}, "hole_mass_within_layers_mₑ": 0.71, "hole_density_of_states_mass_mₑ": 2.3, "effective_density_of_valence_states_at_300_K_per_cm3": 9e+19, "valence_top_at": "zone-boundary point k = (0, 0, 0.5)", "distance_to_the_next_valence_band_eV": 1.12}, "structure": {"cell": {"a": 12.427, "b": 4.182, "c": 8.255, "beta": 104.98}, "sites": [["Y", "2a", 0, 0, 0], ["In", "2d", 0, 0.5, 0.5], ["Br", "4i", 0.1359, 0, 0.3209], ["Br", "4i", 0.3747, 0, 0.0943]], "relaxed_in": "r²SCAN+rVV10", "starting_structure": "a calculated one from the Alexandria database"}, "ground_state": {"method": "r²SCAN+rVV10", "program": "dft", "energy_above_hull_meV_per_atom": 53, "magnetic_order": "none"}, "notes_on_the_results": {"notes": ["Electrons, whose edge lies at the zone-boundary point k = (1, 0, −0.5): 0.43 mₑ along b, 1.22 along a and 750 normal to the ab plane, with a harmonic mean of 0.96. Within the layers the mass runs from 0.43 mₑ along b to 17.4 along c, with a harmonic mean of 0.85. Their density-of-states mass, with all bands and valleys, is 2.28 mₑ. At the edge's own wavevector, the next band lies 1.26 eV higher. Among the states within 0.1 eV of the edge, that vertical distance falls to about 1.02 eV."]}, "run_times": {"this_property": ["r²SCAN+rVV10 single point with band energies (6 atoms, 60 k-points, bands at 86 k-points): 16 s on 4 vCPUs (Intel Xeon).", "r²SCAN+rVV10 single point with band energies, 4 runs (6 atoms, 60 k-points): from 4 s (bands at 290 k-points) to 12 s (bands at 253 k-points) on 16 vCPUs, summing to 32 s.", "BoltzTraP2, band interpolation and Boltzmann transport (6 atoms, 2 bands, 593 irreducible k-points): 4 s on 4 vCPUs (AMD EPYC).", "Together these used 9.9 vCPU-minutes."]}}